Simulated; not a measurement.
{"property": "adsorption energy", "adsorbate": "CH2F2", "adsorbate_name": "difluoromethane", "adsorbate_formula": "CH2F2", "surface": "amorphous SiO₂ with 4.1 OH per nm²", "series": ["Adsorption of the fluoromethanes on amorphous SiO₂ with 4.1 OH per nm², changing the number of F", "Adsorption of compounds of C on amorphous SiO₂ with 4.1 OH per nm², changing the ligands", "Adsorption of CH2F2 on hydroxylated amorphous oxides, changing the oxide", "Adsorption of CH2F2 on hydroxylated SiO₂, changing its form and face", "Adsorption of CH2F2 on the metals, nitrides and oxides that meet in selective deposition, changing the surface"], "definition": "The energy of the slab with one adsorbate, less those of the relaxed clean slab and the free adsorbate, so that a negative one means binding. It has no zero-point, thermal or spin–orbit term.", "method": "Plane-wave PAW DFT, with a dipole correction and Gaussian smearing of 0.01 eV, extrapolated to none. r²SCAN+rVV10 relaxed the slabs at a cutoff of 570 eV with the Γ point. rev-vdW-DF2, RPBE-D3, HSE06-D3 and ωB97M-V are self-consistent single points on those structures, at 510 eV (570 for ωB97M-V). D3 is the dftd3 library's, with zero damping for RPBE and Becke–Johnson damping for HSE06. The free adsorbate is in a box, at Γ. The DFT code's cutoffs are the middle of a smooth edge, and its single points have its search for lower electronic states. The slab's runs have no spin, and that with the adsorbate was tested for a magnetic state.", "slab": "The slab was cut from a glass that the learned potential PET-MAD-S 1.6 quenched from the melt, and that r²SCAN+rVV10 relaxed to zero stress. Its lower part is held, and the cut bonds there are capped with H or OH. That potential chose which silanols to condense, and annealed the top, and r²SCAN+rVV10 then chose among several forms. Its cell has 60 O, 29 Si and 12 H, and one adsorbate on one side, which is 0.69 per nm².", "search": "The learned potential PET-MAD with D3 proposed poses from 80 starts and 48 further moves. DFT took a few steps in 10 trials, and went on to relax 4. The search was for the whole molecule, and didn't look for its reactions, whose products may lie much lower. Starts were put in contact, so a barrier may lie between the gas and a structure here.", "known_errors": "Against 14 measured energies of small molecules on hydroxylated silica, r²SCAN+rVV10 failed our check. It missed them by 0.51 eV on average (95% of their mean), mostly binding too strongly, and changes between like cases by 0.30 eV (326%). The other methods' errors in the energies were 83% in rev-vdW-DF2, 78% in RPBE-D3, 101% in HSE06-D3 and 93% in ωB97M-V. All but one of those cases set a powder against the best site of a small patch of glass, which has deep hollows and strained Si. They leave out additions across a Si–O bond, by a rule made after the first results. On quartz, the one crystal, r²SCAN+rVV10's error was 5%. None of those adsorbates had F. In 76 adsorptions of molecules on silicon and, less often, its oxide and nitride, mostly weak ones, the mean differences from our values corrected to CCSD(T) were 8% (0.05 eV) for r²SCAN+rVV10, 10% for rev-vdW-DF2, 12% for ωB97M-V, 15% for RPBE-D3 and 17% for HSE06-D3. In 70 random cases, two searches that were at least as thorough as this one differed by over 0.05 eV in five (by up to 1.2 eV, or about 50%), and in a sixth only one of them found a minimum with the molecule whole. So a lower structure is missed in a few per cent or more. In 25 cases, 1.3 to 2 times the area moved the energy by 0.02 eV on average (1%), and 0.19 at most. In 27 cases on nine crystalline faces, a slab half as thick again moved it by 0.01 eV on average (1%) and 0.08 at most, but on rutile TiO₂(110) the thickness moved it by up to 0.3 eV (12%). ", "notes": ["This is one patch of 1.5 nm² of one glass, whose sites differ from each other and from other patches'. It has strained small rings, and hollows about 5 Å deep.", "The energies here count from a higher, metastable form."], "adsorption_energy_eV": {"r²SCAN+rVV10": -0.51, "rev-vdW-DF2": -0.46, "RPBE-D3": -0.45, "HSE06-D3": -0.47, "ωB97M-V": -0.5}, "agreement": "The 5 functionals agree on the sign. They span 0.06 eV, or 12% of r²SCAN+rVV10's value.", "log10_of_the_desorption_rate_per_s": {"about": "Only an estimate, which takes the binding energy for the barrier. Its prefactor of 1e16 per second is assumed, and could be off by two or three powers of ten. Each 0.1 eV of error in the energy is about another, and r²SCAN+rVV10 mostly binds too strongly, so the true rate is probably higher, and may lie outside the range. A reaction may come first.", "150 °C": {"r²SCAN+rVV10": 10, "range_over_the_functionals": [10, 11]}, "300 °C": {"r²SCAN+rVV10": 12, "range_over_the_functionals": [12, 12]}}, "in_r²SCAN+rVV10": {"geometry": {"about": "A bond here is a distance within 0.4 Å of the sum of two covalent radii, or 0.3 Å with H.", "binding": "No atom of it is within bonding distance of the surface. It accepts 2 hydrogen bonds.", "hydrogen_bonds_ang": [{"surface O–H···F": 2.0}, {"surface O–H···F": 2.04}], "height_of_its_lowest_F_over_the_outermost_O_ang": -0.86, "its_most_changed_bonds_free_and_adsorbed_ang": {"C–F": [[1.359, 1.372], [1.36, 1.37]], "C–H": [[1.092, 1.089], [1.092, 1.089]]}, "largest_move_in_the_slab_but_for_H_ang": {"O": 0.2}, "shortest_distance_to_its_periodic_images_ang": 9.88}, "parts_of_the_energy_eV": {"straining_the_slab": 0.09, "straining_the_adsorbate": 0.01, "joining_the_two_in_those_shapes": -0.61}, "rVV10's_term_within_the_whole_eV": -0.16, "bader_charges_e": {"net_on_the_adsorbate's_atoms": 0.0, "at_its_closest_bonds_before_and_after": {"surface H (which had bonds to 1 O)": [0.61, 0.63], "adsorbate F (which had bonds to 1 C)": [-0.67, -0.68]}}, "dipole_of_the_free_adsorbate_debye": 1.88, "shift_of_the_vacuum_level_on_adsorption_eV": 0.19, "vibrations": {"about": "Harmonic and unscaled. The slab is fixed. Modes against the surface are rough, and those under 100 cm⁻¹ aren't listed.", "free_per_cm": [3103, 3029, 1525, 1446, 1267, 1182, 1109, 1067, 528], "adsorbed_per_cm": [3159, 3069, 1514, 1439, 1258, 1171, 1081, 1008, 520, 127], "change_of_zero_point_energy_on_adsorption_eV": 0.02}, "other_relaxed_structures": [{"binding": "No atom of it is within bonding distance of the surface. It accepts 1 hydrogen bond.", "energy_from_the_same_zero_eV": -0.45}, {"binding": "No atom of it is within bonding distance of the surface, and it has no ordinary hydrogen bond.", "energy_from_the_same_zero_eV": -0.4}], "structure": {"about": "In Å, from the slab's nearest atom, with z along the outward normal.", "cell_ang": [[12.048, 0.0, 0.0], [-0.184, 12.041, 0.0], [0.0, 0.0, 28.0]], "adsorbate": ["C 2.54 1.75 -0.43", "H 3.22 1.69 0.41", "H 3.01 1.95 -1.39", "F 1.62 2.74 -0.19", "F 1.85 0.58 -0.53"], "nearest_atoms_of_the_slab": ["H 0.00 0.00 0.00", "H -0.19 3.66 0.07", "O 1.95 0.89 -3.62", "O 1.70 3.54 -3.20", "O -0.96 -0.09 0.03", "O -0.93 4.26 -0.01", "O 2.96 -1.44 -2.58", "Si 1.29 2.28 -4.18", "Si 2.01 -0.75 -3.70", "O 0.52 -1.28 -3.45", "O -1.33 0.81 -2.43", "Si 1.18 5.09 -3.10", "O 6.19 -0.28 -0.91", "Si -1.77 -0.30 -1.34", "Si -0.84 5.55 -1.00", "O -0.33 5.09 -2.50"]}}, "orbital_levels_from_the_vacuum_eV": {"about": "A thin slab's edges differ from a thick crystal's, and may be those of either face. An empty level within 1.2 eV of the vacuum is left out.", "r²SCAN+rVV10": {"clean_slab_over_the_whole_zone": {"highest_filled": -8.15, "lowest_empty": -1.94}, "free_adsorbate": {"highest_filled": -8.54}, "with_the_adsorbate_on_the_mesh": {"highest_filled": -8.38, "lowest_empty": -2.09, "shares_of_those_on_the_adsorbate": [0.0, 0.03]}}, "HSE06": {"clean_slab_over_the_whole_zone": {"highest_filled": -9.09, "lowest_empty": -1.75}, "free_adsorbate": {"highest_filled": -9.6}, "with_the_adsorbate_on_the_mesh": {"highest_filled": -9.32, "lowest_empty": -1.87, "shares_of_those_on_the_adsorbate": [0.0, 0.03]}}}, "runs_below": "They are those on the slab with its adsorbate, and any that ran out of memory. The references' had like inputs, and are left out with their warnings. The first steps were stopped after six on purpose, which the DFT code can call a failure.", "run_times": ["search for poses with the learned potential PET-MAD-S 1.6.0 and D3 (106 atoms): 939 s on 16 vCPUs (AMD EPYC).", "r²SCAN+rVV10 first steps from several poses in the DFT code, 3 runs (106 atoms): 128 to 700 s each on 8 vCPUs (AMD EPYC, Intel Xeon).", "r²SCAN+rVV10 relaxation, 4 runs (106 atoms): 82 to 349 s each on 8 vCPUs (AMD EPYC, Intel Xeon).", "r²SCAN+rVV10 forces at displaced structures, for vibrations, in the DFT code (106 atoms): 575 s on 8 vCPUs (AMD EPYC).", "r²SCAN+rVV10 single point, 3 runs (106 atoms): 65 to 206 s each on 8 vCPUs (AMD EPYC).", "rev-vdW-DF2 and RPBE single points (106 atoms): 35 s on 8 vCPUs (AMD EPYC).", "HSE06 single point (106 atoms): 12 s on one H200.", "ωB97M-V single point (106 atoms): 16 s on one H200."]}